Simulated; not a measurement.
{"formula": "Zr2CoNi", "space_group": "P-1", "property": "electric field gradients and quadrupole couplings", "method": {"name": "r²SCAN", "program": "our DFT code", "known_error": "In our tests on 74 crystals, 83 quadrupole couplings of various elements lay typically 10% from the measured ones, and within 25% four times in five, though small ones can be far off."}, "notes": ["The gradients are for atoms at rest. Vzz is the tensor's principal value of largest size. A coupling is the size of eQVzz/h, for the isotope's tabulated quadrupole moment Q (Stone, IAEA, INDC(NDS)-0833, 2021). A site's number counts its element's sites in the structure's order.", "The gradient at Ni is less sure than the known error says. In our repeats of gradients over 0.3 × 10²¹ V/m² that passed our other checks, our DFT code's and VASP's sizes differed by over a quarter at 17 of 48 sites of Ni and 12 of 44 of Ir, against 4% of all others.", "The remaining notes are on the crystal's structure and ground state.", "r²SCAN puts the magnetic metals Cr, Fe and Co too low in energy beside many of their compounds, so one that has been made can seem unstable, most of all where that element is among its competing phases."], "caution": "Some of these results are doubtful; see the notes after them.", "values": {"sites": {"Zr1": {"Vzz_1e21_V_per_m2": 1.9, "asymmetry": 0.68, "isotope": "91Zr", "quadrupole_coupling_size_MHz": 8.11, "highest_NQR_line_MHz": 2.26}, "Zr2": {"Vzz_1e21_V_per_m2": 1.83, "asymmetry": 0.26, "isotope": "91Zr", "quadrupole_coupling_size_MHz": 7.79, "highest_NQR_line_MHz": 2.31}, "Co": {"Vzz_1e21_V_per_m2": 4.14, "asymmetry": 0.32, "Vzz_axis": "at 83° to its shortest bond (to Ni)", "isotope": "59Co", "quadrupole_coupling_size_MHz": 42.0, "highest_NQR_line_MHz": 8.91}, "Ni": {"Vzz_1e21_V_per_m2": 3.47, "asymmetry": 0.37, "isotope": "61Ni", "quadrupole_coupling_size_MHz": 13.6, "highest_NQR_line_MHz": 6.95}}}, "structure": {"cell": {"a": 5.201, "b": 5.199, "c": 5.195, "alpha": 102.34, "beta": 101.62, "gamma": 101.67}, "sites": [["Zr", "2i", 0.2186, 0.3093, 0.045], ["Zr", "2i", 0.2247, 0.8025, 0.5685], ["Co", "2i", 0.3255, 0.8416, 0.0963], ["Ni", "2i", 0.3345, 0.3236, 0.5688]], "relaxed_in": "r²SCAN", "starting_structure": "a calculated one from the Alexandria database"}, "ground_state": {"method": "r²SCAN", "program": "our DFT code", "energy_above_hull_meV_per_atom": 60, "magnetic_order": "none"}, "notes_on_the_results": {"notes": ["By Löwdin's projections, Co's d orbitals hold 7.96 electrons, and dxy + dx²−y² − (dxz + dyz)/2 − dz² is −0.02, with z along the axis of Vzz. These counts move charge from anions to cations, so they compare only between sites with like neighbours, and to about 0.03 electron. A positive imbalance makes Vzz more positive, but uneven p orbitals, which aren't counted, often outweigh it.", "At Zr1, Zr2 and Ni, a coarser mesh of k-points may change the gradient by up to a quarter, or by 0.04 × 10²¹ V/m² where it is small.", "The remaining notes are on the crystal's structure and ground state.", "Another structure of this formula, one from the Materials Project in space group Amm2, lies 13 meV per atom below the crystal."]}, "run_times": {"this_property": ["Our DFT code, r²SCAN single point with electric field gradients, 2 runs (8 atoms): 63 s (1,620 k-points) and 79 s (3,648 k-points) on 16 vCPUs.", "Our DFT code, r²SCAN single point (8 atoms, 770 k-points): 35 s on 16 vCPUs (AMD EPYC).", "Together these used 47 vCPU-minutes."]}}